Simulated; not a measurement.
{"formula": "Y4SnGeN2", "space_group": "P-6m2", "property": "relaxed structure and formation energy", "method": {"name": "r²SCAN", "program": "dft", "known_error": "On compounds other than oxides and halides in our tests, it missed measured formation enthalpies by 0.06 eV per atom and volumes by 1.6% on average. Its competing phases and elements may have used any of our builds. Put on one zero, their energies agreed within 0.13 meV per atom in nine of ten, but about one magnetic run in fifty ended in another state."}, "notes": ["A learned potential took the relaxation's first steps, and DFT finished it. No distortion of lower symmetry was looked for, except any that an order of spins or orbitals brings, so the crystal may be unstable against one.", "The values with spin–orbit coupling rest on a further run, with no atom moved. All the others leave it out.", "The hull is built from a list of measured and predicted phases of these elements, in the same method. Most of those were relaxed by a learned potential and then loosely by DFT, which in a few left the potential's cell as it was.", "In our tests the cohesive energies of 22 transition metals missed by 0.4 eV per atom on average, and a compound carries its elements' errors in proportion.", "The states at the Fermi level are averaged over about 0.1 eV.", "A label such as Y1 counts that element's sites, in the structure's order.", "Our list of phases has no other structure of this formula, so none was compared."], "values": {"formation_energy_eV_per_atom": -1.293, "energy_above_hull_meV_per_atom": 144, "cohesive_energy_eV_per_atom": 5.44, "band_gap_eV": 0.0, "states_at_fermi_level_per_eV_per_atom": 0.27, "unenhanced_sommerfeld_coefficient_mJ_per_K2_per_mol_of_atoms": 0.62, "density_g_per_cm3": 5.96, "volume_Å3_per_atom": 20.01, "magnetic_order": "none", "formation_energy_with_spin_orbit_eV_per_atom": -1.294, "band_gap_with_spin_orbit_eV": 0.0, "states_at_fermi_level_with_spin_orbit_per_eV_per_atom": 0.27, "dimensions_of_bonding": 3, "is_polar": false, "nearest_neighbours_Å": {"Y–N": 2.42, "Y–Ge": 3.01, "Y–Sn": 3.23}, "neighbours": {"Y1": "3 N at 2.45 Å, 3 Ge at 3.01 Å and 9 Y (3 at 3.35 and 6 at 3.54 Å)", "Y2": "3 N at 2.42 Å, 3 Sn at 3.23 Å and 9 Y (3 at 3.35 and 6 at 3.54 Å)", "Sn": "6 Y at 3.23 Å and 6 Sn at 3.54 Å [anticuboctahedron]", "Ge": "6 Y at 3.01 Å [distorted trigonal prism]", "N": "6 Y (3 at 2.42 and 3 at 2.45 Å) [NY₆ octahedron, angles 87 to 94°]"}, "shortest_distances_of_other_pairs_Å": {"Ge–Ge": 3.54}, "lowest_mixture_of_other_formulas": [{"formula": "YN", "space_group": "Fm-3m", "share_of_atoms": 0.5, "formation_energy_eV_per_atom": -1.959, "structure_is_from": "the Materials Project"}, {"formula": "YGe", "space_group": "Cmcm", "share_of_atoms": 0.25, "formation_energy_eV_per_atom": -0.977, "structure_is_from": "the Materials Project"}, {"formula": "YSn", "space_group": "Cmcm", "share_of_atoms": 0.25, "formation_energy_eV_per_atom": -0.853, "structure_is_by_analogy": true}], "energy_above_that_mixture_meV_per_atom": 144}, "structure": {"cell": {"a": 3.543, "c": 14.726}, "sites": [["Y", "2g", 0, 0, 0.3501], ["Y", "2h", "1/3", "2/3", 0.1698], ["Sn", "1a", 0, 0, 0], ["Ge", "1d", "1/3", "2/3", 0.5], ["N", "2i", "2/3", "1/3", 0.2582]], "relaxed_in": "r²SCAN", "before_relaxation": {"source": "a calculated one from the Open Quantum Materials Database", "space_group": "P-6m2", "cell": {"a": 3.526, "c": 14.893}, "sites": [["Y", "2g", 0, 0, 0.3481], ["Y", "2h", "1/3", "2/3", 0.1691], ["Sn", "1a", 0, 0, 0], ["Ge", "1d", "1/3", "2/3", 0.5], ["N", "2i", "2/3", "1/3", 0.2572]]}}, "notes_on_the_results": {"notes": ["Through its 3 N, each Y shares edges with 3 Y, and corners with 9 Y (Y–N–Y 92 to 179°). That count leaves out Sn and Ge.", "The formation energy is relative to hcp Y (ferromagnetic in r²SCAN, unlike the real metal; the moments lower that metal by about 40 meV per Y atom), grey Sn, diamond Ge and N₂ molecules.", "No lower state came from starting with parallel spins."]}, "run_times": {"relaxation_and_ground_state": ["The learned potential PET-MAD, first guess at the structure, which DFT may not use (8 atoms): 13 s on 4 vCPUs (Intel Xeon).", "r²SCAN single point, 5 runs (8 atoms): from 8 s (300 k-points, light settings) to 19 s (784 k-points) on 4 vCPUs, summing to 62 s.", "r²SCAN relaxation (8 atoms, 363 k-points, 5 steps): 18 s on 4 vCPUs (Intel Xeon).", "r²SCAN relaxation (8 atoms, 784 k-points, 4 steps): 8 s on 16 vCPUs (AMD EPYC).", "r²SCAN single point with band energies (8 atoms, 363 k-points, bands at 144 k-points): 25 s on 4 vCPUs (Intel Xeon).", "r²SCAN single point with density of states (8 atoms, 128 k-points, 1,024-point k-mesh for the density of states): 11 s on 4 vCPUs (AMD EPYC).", "r²SCAN+SOC single point with density of states (8 atoms, 128 k-points, 1,024-point k-mesh for the density of states): 13 s on 16 vCPUs (AMD EPYC).", "Together these used 14 vCPU-minutes."]}}